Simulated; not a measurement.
{"formula": "Sc2W3O12", "space_group": "P2/c", "property": "effective masses", "method": {"name": "r²SCAN without spin–orbit coupling or phonons, as the bare bands' conductivity masses, averaged over each edge's carriers at 300 K", "program": "The DFT code and BoltzTraP2 26.3.1"}, "notes": ["A carrier's mass is the harmonic mean over directions.", "The distance to the next band is the least at one k-point, among the states within 0.1 eV of the edge.", "Spin–orbit coupling on its heavy atoms can change the masses markedly.", "Coordinates of k are in the reciprocal axes of the conventional cell.", "The remaining notes are on the crystal's structure and ground state.", "In a wide-gap oxide of Ti, V, Nb, Ta, Mo or W, the gap in r²SCAN is typically 0 to 15% below the measured edge of absorption, by our tests."], "caution": "Some of these results are doubtful; see the notes after them.", "values": {"electron_mass_mₑ": 6.9, "electron_masses_by_direction_mₑ": {"at 10° from the normal to the ab plane": 4.5, "at 10° from a": 7.2, "along b": 13}, "electron_density_of_states_mass_mₑ": 9.6, "effective_density_of_conduction_states_at_300_K_per_cm3": 7.5e+20, "conduction_bottom_at": "Γ", "distance_to_the_next_conduction_band_eV": 0.0, "hole_mass_mₑ": 6.3, "hole_masses_by_direction_mₑ": {"along b": 3.9, "at 26° from [101]": 6.4, "along [10−1]": 16}, "hole_density_of_states_mass_mₑ": 8.5, "effective_density_of_valence_states_at_300_K_per_cm3": 6.2e+20, "valence_top_at": "near k = (0.29, 0, 0.33)", "distance_to_the_next_valence_band_eV": 0.0}, "structure": {"cell": {"a": 6.9, "b": 5.765, "c": 10.786, "beta": 107.21}, "sites": [["Sc", "4g", 0.1872, 0.1674, 0.0964], ["W", "2e", 0, 0.6846, 0.25], ["W", "4g", 0.3337, 0.3231, 0.4283], ["O", "4g", 0.142, 0.3857, 0.9294], ["O", "4g", 0.1406, 0.1298, 0.457], ["O", "4g", 0.1702, 0.1194, 0.7125], ["O", "4g", 0.1917, 0.3928, 0.2445], ["O", "4g", 0.4677, 0.405, 0.593], ["O", "4g", 0.489, 0.1331, 0.11]], "relaxed_in": "r²SCAN", "starting_structure": "a calculated one from the Materials Project"}, "ground_state": {"method": "r²SCAN", "program": "dft", "energy_above_hull_meV_per_atom": 23, "magnetic_order": "none"}, "notes_on_the_results": {"notes": ["The remaining notes are on the crystal's structure and ground state.", "The crystal lies 23 meV per atom above another structure of this formula, a measured one (COD 4001188) in space group Pbcn."], "on_the_method": {"known_error": "We have no test on bands as narrow as its electrons' and holes', whose masses depend strongly on the functional, and whose real carriers often hop as small polarons."}}, "run_times": {"this_property": ["r²SCAN single point with band energies, 5 runs (34 atoms, 24 k-points): from 15 s (bands at 42 k-points) to 78 s (bands at 320 k-points) on 16 vCPUs (AMD EPYC), summing to 4.0 min.", "r²SCAN single point with band energies, 2 runs (34 atoms, 24 k-points): 21 s (bands at 1 k-point) and 23 s (bands at 5 k-points) on 4 vCPUs (AMD EPYC).", "BoltzTraP2, band interpolation and Boltzmann transport (34 atoms, 16 bands, 542 irreducible k-points): 22 s on 4 vCPUs (AMD EPYC).", "Together these used 68 vCPU-minutes."]}}